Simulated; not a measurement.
{"formula": "Ba2Pd4In3Bi", "space_group": "P-4m2", "property": "orbital make-up of the electronic states", "method": {"name": "r²SCAN, with Löwdin's projections of the states", "program": "our DFT code", "known_error": "In our tests on 61 crystals, our DFT code and VASP agreed within 0.05 eV on a centre and 1 point on a share nine times in ten, but another choice of orbitals often changes a share by 10 to 60% of itself, and typically moves a centre by 0.1 eV, or by 0.3 for an early metal's d and 0.7 for a metal's p."}, "notes": ["Our DFT code projects the states on free atoms' orbitals, made orthogonal by Löwdin's method, and our own script averages over energy, so counts and shares are approximate.", "A shell's centre is the mean energy of the middle 80% of its filled states, over all its element's atoms, and its marks are the means around their 10% and 90% points. Its count includes its share of the bonds, so a formally empty shell has one too.", "Energies are from the Fermi level, and states are counted down to −12 eV, or −17 for Ba 5p, In 5s, In 5p, Bi 6s and Bi 6p. A shell may have gaps between its marks, so its centre is a mean and needn't be a level. Weight in a distant band can pull a mark far out, and the centre too.", "Densities of states are of both spins, and are converged to about 5%, except beside narrow peaks and in dips. Those at the Fermi level are averaged over about 0.1 eV, so beside a steep edge they take in its tail.", "The rest of the states lies in shells that aren't named, such as most elements' outer s, or in no orbital, as between the atoms. Most metals' empty p shells aren't projected on, so their neighbours' counts and shares take in part of that weight.", "The empty d shell of Ba is projected on for the shares, and not for the counts.", "The d shell of Ba is wide enough to take in part of the neighbours' states, so its weight at the Fermi level can be too high.", "These states are calculated without spin–orbit coupling, which would split Ba 5p, Bi 6p and In 5p."], "structure": {"cell": {"a": 4.859, "c": 10.67}, "sites": [["Ba", "2g", 0, 0.5, 0.2393], ["Pd", "1a", 0, 0, 0], ["Pd", "1b", 0.5, 0.5, 0], ["Pd", "2g", 0, 0.5, 0.6308], ["In", "1c", 0.5, 0.5, 0.5], ["In", "2g", 0, 0.5, 0.8856], ["Bi", "1d", 0, 0, 0.5]], "relaxed_in": "r²SCAN", "starting_structure": "a calculated one from the Alexandria database"}, "values": {"filled_shells": {"Ba 5p": {"electrons_per_atom": 6.0, "centre_eV": -13.66, "lower_mark_eV": -13.8, "upper_mark_eV": -13.1}, "Pd 4d": {"electrons_per_atom": 9.4, "centre_eV": -2.87, "lower_mark_eV": -3.9, "upper_mark_eV": -1.9}, "In 5s": {"electrons_per_atom": 1.4, "centre_eV": -5.46, "lower_mark_eV": -6.8, "upper_mark_eV": -1.2}, "In 5p": {"electrons_per_atom": 2.1, "centre_eV": -2.31, "lower_mark_eV": -6.3, "upper_mark_eV": -0.3}, "Bi 6s": {"electrons_per_atom": 1.7, "centre_eV": -11.07, "lower_mark_eV": -11.8, "upper_mark_eV": -5.5}, "Bi 6p": {"electrons_per_atom": 3.5, "centre_eV": -2.85, "lower_mark_eV": -5.5, "upper_mark_eV": -0.5}}, "states_at_the_fermi_level_per_eV_per_atom": 0.42, "mean_states_per_eV_per_atom_in_ranges_from_the_fermi_level": {"−1.5 to 0 eV": 0.48, "−0.3 to 0 eV": 0.47, "0 to 0.3 eV": 0.46, "0 to 1.5 eV": 0.5}, "shares_at_the_fermi_level_percent": {"In 5p": 39, "Ba 5d": 19, "Pd 4d": 17, "Bi 6p": 10, "In 5s": 6, "Bi 6s": 1, "the rest": 8}, "states_at_the_fermi_level_per_eV_per_atom_of_its_element": {"Ba 5d": 0.39, "Pd 4d": 0.18, "In 5s": 0.079, "In 5p": 0.54, "Bi 6s": 0.033, "Bi 6p": 0.41}}, "ground_state": {"method": "r²SCAN", "program": "our DFT code", "energy_above_hull_meV_per_atom": 92, "magnetic_order": "none"}, "notes_on_the_results": {"notes": ["Within 1.5 eV of the Fermi level the density of states, per eV and atom and averaged over about 0.1 eV, is highest (0.71) at −0.85 eV. Within 1.5 eV of the Fermi level it is lowest (0.25) at −1.10 eV."]}, "run_times": {"this_property": ["Our DFT code, r²SCAN single point with density of states, 2 runs (10 atoms, 196 k-points, 1,176-point k-mesh for the density of states): 39 to 40 s each on 16 vCPUs (AMD EPYC).", "Of these, the runs added for the analysis of the shells (methods run: r²SCAN) used 11 vCPU-minutes.", "Of these, the runs added for the analysis of the Fermi level (methods run: r²SCAN) used 10 vCPU-minutes.", "A calculation may also rest on runs that weren't added for it."]}}